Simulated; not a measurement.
{"series": "Exchange of OtBu in M(OtBu)2 with NH3, in the gas", "what_changes": "the central atom, M", "about": "These values are gathered from the members' own records, and the series may have further members that aren't given here. A pair of members is compared in the methods that have both. The methods disagree on it if two put it in opposite orders, each by more than any stated margin, and it's otherwise too close to tell if one is within that margin. Signs are counted likewise. A percentage is null where the mean size is within the margin. Agreement between methods doesn't show that they're right.", "quantities": [{"quantity": "the reaction's enthalpy at 298 K, in kJ/mol", "methods_and_checks": ["Single points, in Gaussian bases, on PBE0-D3(BJ) structures, with shared vibrational and spin–orbit terms. CCSD(T) is in a triple-zeta basis, with MP2's correction to quadruple zeta. A member may never have been made. The check that follows covers only the members that are marked as within it. On 30 measured exchange enthalpies (nearly all the mean, per ligand, of replacing all of a centre's halides, methyls or hydrides with HF or water), ωB97M-V is off by a mean of 5 kJ/mol (11%), and passes the marks that were set beforehand."], "members": [{"member": "Mg(OtBu)2", "ωB97M-V": 57.4, "PBE0-D3(BJ)": 58.1, "r²SCAN-D4": 61.6, "ωB97M(2)": 58.6, "CCSD(T)": 63.6}, {"member": "Zn(OtBu)2", "ωB97M-V": 17.6, "PBE0-D3(BJ)": 17.6, "r²SCAN-D4": 22.4, "ωB97M(2)": 21.2, "CCSD(T)": 24.0}, {"member": "Se(OtBu)2", "ωB97M-V": -2.5, "PBE0-D3(BJ)": -6.6, "r²SCAN-D4": 0.2, "ωB97M(2)": 1.5, "CCSD(T)": 0.3}, {"member": "Te(OtBu)2", "ωB97M-V": 9.5, "PBE0-D3(BJ)": 6.6, "r²SCAN-D4": 12.4, "ωB97M(2)": 13.4, "CCSD(T)": 12.7}], "agreement": {"margin": 4.0, "all methods": {"on_each_member's_sign": {"agree": 3, "disagree": 0, "too_close_to_tell": 1}, "on_each_pair's_order": {"agree": 6, "disagree": 0}}, "PBE0-D3(BJ) against ωB97M-V": {"on_each_member's_sign": {"agree": 3, "disagree": 0, "too_close_to_tell": 1}, "on_each_pair's_order": {"agree": 6, "disagree": 0}, "mean_difference": -1.57, "mean_absolute_difference_as_percent_of_the_mean_size": 8.9, "mean_absolute_difference_in_changes_between_members_as_percent_of_their_mean_size": 9.2}, "r²SCAN-D4 against ωB97M-V": {"on_each_member's_sign": {"agree": 3, "disagree": 0, "too_close_to_tell": 1}, "on_each_pair's_order": {"agree": 6, "disagree": 0}, "mean_difference": 3.65, "mean_absolute_difference_as_percent_of_the_mean_size": 16.8, "mean_absolute_difference_in_changes_between_members_as_percent_of_their_mean_size": 4.0}, "ωB97M(2) against ωB97M-V": {"on_each_member's_sign": {"agree": 3, "disagree": 0, "too_close_to_tell": 1}, "on_each_pair's_order": {"agree": 6, "disagree": 0}, "mean_difference": 3.18, "mean_absolute_difference_as_percent_of_the_mean_size": 14.6, "mean_absolute_difference_in_changes_between_members_as_percent_of_their_mean_size": 4.6}, "CCSD(T) against ωB97M-V": {"on_each_member's_sign": {"agree": 3, "disagree": 0, "too_close_to_tell": 1}, "on_each_pair's_order": {"agree": 6, "disagree": 0}, "mean_difference": 4.65, "mean_absolute_difference_as_percent_of_the_mean_size": 21.4, "mean_absolute_difference_in_changes_between_members_as_percent_of_their_mean_size": 7.3}}}, {"quantity": "the saddle point's enthalpy over the separate reactants at 298 K, in kJ/mol", "methods_and_checks": ["Single points, in Gaussian bases, on PBE0-D3(BJ) structures, with shared vibrational and spin–orbit terms. CCSD(T) is in a triple-zeta basis, with MP2's correction to quadruple zeta. A member may never have been made. The check that follows covers only the members that are marked as within it. A check on 9 measured activation energies (of β-hydride elimination from alkyls of B, Al and Ga, and of the decay of SiH4, Si2H6 and GeH4) missed its marks, as only 5 gave a saddle in PBE0. With ωB97M-V added for such saddles, 9 of the same cases give one, and ωB97M-V is off by a mean of 10 kJ/mol (6.3%), and most on Si2H6, whose saddle lies under its products. Its changes between like molecules are 83% off, and too few are clear for a verdict. Any complex of the two reactants isn't calculated here. Where a Lewis acid meets a base such as NH3 or H2O, the barrier from their complex can be higher by 100 kJ/mol or more."], "members": [{"member": "Mg(OtBu)2", "note": "The saddle lies below the separate reactants, which first bind to each other. In enthalpy the saddle lies below the separate products, so parting those takes more than this barrier.", "ωB97M-V": -37.2, "PBE0-D3(BJ)": -47.5, "r²SCAN-D4": -47.4, "ωB97M(2)": -36.2, "CCSD(T)": -35.1}, {"member": "Zn(OtBu)2", "note": "The saddle lies below the separate reactants, which first bind to each other. In enthalpy the saddle lies below the separate products, so parting those takes more than this barrier.", "ωB97M-V": -4.4, "PBE0-D3(BJ)": -11.6, "r²SCAN-D4": -9.5, "ωB97M(2)": -0.7, "CCSD(T)": -7.4}, {"member": "Se(OtBu)2", "note": "PBE0-D3(BJ) gave no saddle here that could be followed down to both sides, so for this barrier the structures and vibrations of the saddle and the reactants are ωB97M-V's.", "ωB97M-V": 151.2, "PBE0-D3(BJ)": 137.8, "r²SCAN-D4": 131.3, "ωB97M(2)": 155.0, "CCSD(T)": 153.3}, {"member": "Te(OtBu)2", "ωB97M-V": 89.9, "PBE0-D3(BJ)": 77.7, "r²SCAN-D4": 74.9, "ωB97M(2)": 94.1, "CCSD(T)": 91.1}], "agreement": {"margin": 4.0, "all methods": {"on_each_member's_sign": {"agree": 3, "disagree": 0, "too_close_to_tell": 1}, "on_each_pair's_order": {"agree": 6, "disagree": 0}}, "PBE0-D3(BJ) against ωB97M-V": {"on_each_member's_sign": {"agree": 4, "disagree": 0}, "on_each_pair's_order": {"agree": 6, "disagree": 0}, "mean_difference": -10.8, "mean_absolute_difference_as_percent_of_the_mean_size": 15.2, "mean_absolute_difference_in_changes_between_members_as_percent_of_their_mean_size": 3.1}, "r²SCAN-D4 against ωB97M-V": {"on_each_member's_sign": {"agree": 4, "disagree": 0}, "on_each_pair's_order": {"agree": 6, "disagree": 0}, "mean_difference": -12.5, "mean_absolute_difference_as_percent_of_the_mean_size": 17.8, "mean_absolute_difference_in_changes_between_members_as_percent_of_their_mean_size": 7.5}, "ωB97M(2) against ωB97M-V": {"on_each_member's_sign": {"agree": 3, "disagree": 0, "too_close_to_tell": 1}, "on_each_pair's_order": {"agree": 6, "disagree": 0}, "mean_difference": 3.17, "mean_absolute_difference_as_percent_of_the_mean_size": 4.5, "mean_absolute_difference_in_changes_between_members_as_percent_of_their_mean_size": 1.5}, "CCSD(T) against ωB97M-V": {"on_each_member's_sign": {"agree": 4, "disagree": 0}, "on_each_pair's_order": {"agree": 6, "disagree": 0}, "mean_difference": 0.6, "mean_absolute_difference_as_percent_of_the_mean_size": 3.0, "mean_absolute_difference_in_changes_between_members_as_percent_of_their_mean_size": 2.5}}}]}